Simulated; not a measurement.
{"formula": "CaMnRhSi2", "space_group": "I-4m2", "property": "plasma frequency and Fermi velocity", "method": {"name": "r²SCAN", "program": "The DFT code and BoltzTraP2 26.3.1", "known_error": "In our tests on 28 metals, its plasma frequencies missed the measured ones by 13% in the median and were mostly too high, most of all in the magnets Fe and FeSn, at 1.7 and 2.6 times the measured."}, "notes": ["BoltzTraP2 interpolated the bands from 264 irreducible k-points. The sums over the Fermi surface are at 300 K, without spin–orbit coupling. The plasma frequency is Drude's, unscreened. All electrons are taken to have one mean free path λ, which isn't calculated. Correlations that make electrons heavier are left out.", "These are the figures of the magnetic order that is given, and can change much with that order.", "The remaining notes are on the crystal's structure and ground state.", "r²SCAN can give a metal moments that are too large, or that the real one lacks, and can choose the wrong order."], "values": {"plasma_frequency_eV": 3.66, "rms_fermi_velocity_1e5_m_per_s": 4.92, "resistivity_times_mean_free_path_1e-16_ohm_m2": 18.9, "lowest_plasma_frequency_eV": 3.6, "highest_plasma_frequency_eV": 3.69, "resistivity_times_mean_free_path_along_best_axis_1e-16_ohm_m2": 17.7, "resistivity_times_mean_free_path_along_worst_axis_1e-16_ohm_m2": 22.0, "spin_polarisation_of_current_percent": 36}, "structure": {"cell": {"a": 4.009, "c": 10.345}, "sites": [["Ca", "2a", 0, 0, 0], ["Mn", "2c", 0, 0.5, 0.25], ["Rh", "2d", 0, 0.5, 0.75], ["Si", "4e", 0, 0, 0.3797]], "relaxed_in": "r²SCAN", "starting_structure": "a calculated one, made by putting other elements into a structure from the Materials Project or the Crystallography Open Database and relaxing it with the learned potential PET-OMat"}, "ground_state": {"method": "r²SCAN", "program": "dft", "energy_above_hull_meV_per_atom": 28, "magnetic_order": "ferromagnetic"}, "notes_on_the_results": {"notes": ["The plasma frequency is 3.69 eV in the ab plane and 3.60 along c, with a root mean square of 3.66.", "The resistivity times λ is 17.7 × 10⁻¹⁶ Ω m² in the ab plane and 22.0 along c, with a harmonic mean of 18.9.", "The mean plasma frequency is 3.01 eV for the majority spin and 2.08 eV for the minority spin, which add in squares. In these sums the two spins have 0.20 and 0.15 states per eV and atom, with root-mean-square velocities of 5.31 and 4.31 × 10⁵ m/s. With one relaxation time, the current's spin polarisation is 36%, in favour of the majority spin."]}, "run_times": {"this_property": ["r²SCAN single point with band energies, 3 runs (5 atoms, 12×12×12 k-mesh, spin-polarised): from 14 s (bands at 89 k-points) to 16 s (bands at 264 k-points) on 16 vCPUs (AMD EPYC), summing to 45 s.", "BoltzTraP2, band interpolation and Boltzmann transport, 2 runs (5 atoms): 6 s (7 bands, 89 irreducible k-points) and 7 s (8 bands, 264 irreducible k-points) on 4 vCPUs (Intel Xeon).", "Together these used 13 vCPU-minutes."]}}